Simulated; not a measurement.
{"material": "amorphous Si₃₅Al₃₄Na₃₁ oxide", "family": "silicate glasses and oxynitrides", "design": {"base": "Si", "second": "Na", "second_percent": 31, "third": "Al", "third_percent": 34, "fourth": null, "fourth_percent": 0, "nitrogen": 0}, "nominal_atomic_percent": {"Al": 14.38, "Na": 13.11, "O": 57.72, "Si": 14.8}, "method": "The learned potential PET-MAD-S 1.6 cooled 6 melts of about 102 atoms (starting temperature 3800 to 4100 K) at 83 to 89 K/ps, with its pressure corrected to DFT's, to 45% of their starting temperature, and then to 300 K in a few ps. r²SCAN+rVV10 then relaxed each glass's atoms and volume at 0 K. Springs kept the hot anions from pairing. So fast a quench leaves more disorder than a real glass has, and the composition may really crystallise or unmix. VASP then calculated the cells in r²SCAN+rVV10 at one k-point, without spin. A cell counts as relaxed if no force is over 0.15 eV/Å. A learned potential proposes how the ions follow a strain or a field, and directions in which it slides are pinned. That can leave one cell's modulus a fifth too high. The moduli are Voigt's averages, an upper bound. Neighbours are counted within 1.32 times the cation's usual distance to its three nearest anions, and their means are over the cations. The mean bond length averages each kind of bond's median. The formation energy is from the elements' crystals and molecules, whose runs had their own cutoff and k-meshes, with no correction. The electrons' responses are plain r²SCAN's. The spectrum is of independent electrons on a finer mesh, with the empty bands raised by HSE06's shift. Tauc's line is fitted where α is 30,000 to 200,000 per cm, and no gap is given where it ends well below the cells' lowest transitions. The index is at 633 nm, from ε∞ in a finite field, with that spectrum's dispersion.", "check_against_measurements": {"summary": "Against measurements on dense films and bulk glasses of oxides and oxynitrides, this method's mean error, and its root-mean-square error in a change, were: density 1% low and 5% (45 cases); Young's modulus 18% low and 21% (29 cases); index 1% high and 3% (34 cases); dielectric constant κ 3% low and 37% (76 cases); Tauc gap 13% low and 23% (31 cases, and 1 with no value). Over amorphous materials of all sorts, they were 1% high and 2% for 50 bond lengths, and 1% high and 13% for 53 coordination numbers. No formation energy or thermal conductivity was compared.", "properties": {"density": {"bar": "met", "least_change_taken_as_resolved": "12%"}, "Young's modulus": {"bar": "missed, with an error in a change of 21% (23% among films), against a bar of 11% and 64% for predicting no change", "least_change_taken_as_resolved": "26%"}, "refractive index": {"bar": "missed, with an error in a change of 4.1% among films, against a bar of 3.5% and 19% for predicting no change", "least_change_taken_as_resolved": "7%"}, "dielectric constant κ": {"bar": "missed, with an error in a change of 37% (45% among films), against a bar of 15% and 90% for predicting no change", "least_change_taken_as_resolved": "45%"}, "Tauc gap": {"bar": "missed, with an error in a change of 23%, against a bar of 9% and 39% for predicting no change", "least_change_taken_as_resolved": "26%"}, "mean bond length": {"bar": "missed, with an error in a change of 2.7% among films, against a bar of 2% and 22% for predicting no change", "least_change_taken_as_resolved": "4%"}, "mean coordination number": {"bar": "missed, with an error in a change of 13% (15% among films), against a bar of 10% and 69% for predicting no change", "least_change_taken_as_resolved": "17%"}}}, "density_g_per_cm3": {"mean": 2.509, "standard_error": 0.036, "cells": 6}, "youngs_modulus_gpa": {"mean": 71.125, "standard_error": 4.261, "cells": 6}, "refractive_index": {"mean": 1.525, "standard_error": 0.011, "cells": 4}, "static_dielectric_constant": {"mean": 6.305, "standard_error": 0.449, "cells": 4}, "tauc_gap_ev": {"mean": 5.755, "standard_error": 0.051, "cells": 4}, "mean_coordination": {"mean": 4.461, "standard_error": 0.044, "cells": 6}, "mean_bond_length_angstrom": {"mean": 1.971, "standard_error": 0.007, "cells": 6}, "formation_energy_ev_per_atom": {"mean": -2.923, "standard_error": 0.007, "cells": 6}, "reuss_lower_bound_on_youngs_modulus_gpa": 62.409, "neighbours": {"Al": {"O": {"number": 4.045, "median_distance_angstrom": 1.758}}, "Na": {"O": {"number": 5.438, "median_distance_angstrom": 2.427}}, "O": {"Al": {"number": 1.011, "median_distance_angstrom": 1.758}, "Na": {"number": 1.236, "median_distance_angstrom": 2.427}, "Si": {"number": 1.023, "median_distance_angstrom": 1.629}}, "Si": {"O": {"number": 4.0, "median_distance_angstrom": 1.629}}}, "spectrum": {"note": "Near and below the gap it includes the defect states that so fast a quench leaves.", "photon_energy_ev": [4.8, 5.3, 5.8, 6.3, 6.8, 7.3, 7.8, 8.3, 8.8], "epsilon_2": [0.0, 0.003, 0.02, 0.055, 0.145, 0.304, 0.488, 0.648, 0.815]}, "notes_on_the_results": {"remarks": ["HSE06's highest filled and lowest empty levels at Γ, which may be a defect's, lie 4.96, 5.40, 5.39, 5.12 eV apart in the cells. It puts the six levels on each side of the gap 1.09 eV further apart, on average, than r²SCAN does.", "Tauc's line is fitted to the cells' mean r²SCAN spectrum of independent electrons, raised by that much, where α is 30,000 to 200,000 cm⁻¹. α first reaches 10,000 cm⁻¹ at 6.30 eV and 100,000 cm⁻¹ at 7.70 eV.", "The cells' own indices are 1.508, 1.539, 1.548, 1.503, and those cells' mean density is 2.516 g/cm³."]}, "run_times": ["melt and quench on the learned potential PET-MAD-S 1.6 (with VASP's single points, to correct its pressure), 6 runs (101 to 102 atoms): 3,560 to 7,169 s each on 4 vCPUs (AMD EPYC, Intel Xeon).", "r²SCAN+rVV10 relaxation in VASP, 6 runs (101 to 102 atoms): 590 to 1,062 s each on 16 vCPUs (AMD EPYC).", "r²SCAN response to a field in VASP, 4 runs (101 to 102 atoms): 530 to 1,421 s each on 16 vCPUs (AMD EPYC, Intel Xeon).", "r²SCAN+rVV10 force constants in VASP, 4 runs (101 to 102 atoms): 790 to 1,203 s each on 16 vCPUs (AMD EPYC, Intel Xeon).", "r²SCAN+rVV10 elastic constants in VASP, 6 runs (101 to 102 atoms): 1,689 to 2,441 s each on 16 vCPUs (AMD EPYC).", "HSE06 levels in VASP, 4 runs (101 to 102 atoms): 140 to 214 s each on 16 vCPUs (AMD EPYC, Intel Xeon).", "r²SCAN optical spectrum in VASP, 4 runs (101 to 102 atoms): 404 to 661 s each on 16 vCPUs (AMD EPYC, Intel Xeon)."]}